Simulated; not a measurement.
{"formula": "Ba3BiIr2O9", "space_group": "C2/c", "property": "band gap and magnetic moments under pressure", "method": {"name": "r²SCAN, from cells of slightly less and more volume with the shape and atoms relaxed, at 0 K", "program": "dft", "known_error": "In our tests of r²SCAN on nine mostly stiff crystals without moments, the gap's dE/d ln V was on average 1.0 eV from the measured one and its dE/dP 7 meV per GPa, though a soft crystal's error per GPa can be many times that, and those tests say nothing of a magnet's slopes."}, "notes": ["The remaining notes are on the crystal's structure and ground state.", "r²SCAN can choose the wrong magnetic order, or give one to a crystal that really has none."], "caution": "Some of these results are doubtful; see the notes after them.", "values": {"gap_slope_with_pressure_meV_per_GPa": 1.1, "gap_slope_with_log_volume_eV": -0.13, "least_direct_gap_slope_with_log_volume_eV": -0.21, "log_moment_slope_with_log_volume": 0.32, "hydrostatic_bulk_modulus_GPa": 122}, "structure": {"cell": {"a": 5.988, "b": 10.214, "c": 14.777, "beta": 92.25}, "sites": [["Ba", "4e", 0, 0.0056, 0.25], ["Ba", "8f", 0.0077, 0.3338, 0.5931], ["Bi", "4a", 0, 0, 0], ["Ir", "8f", 0.0158, 0.3354, 0.1665], ["O", "4e", 0, 0.4931, 0.25], ["O", "8f", 0.0384, 0.1735, 0.0955], ["O", "8f", 0.1948, 0.4039, 0.4277], ["O", "8f", 0.232, 0.0928, 0.9], ["O", "8f", 0.2422, 0.2676, 0.2619]], "relaxed_in": "r²SCAN", "starting_structure": "a measured one from the Crystallography Open Database"}, "ground_state": {"method": "r²SCAN", "program": "dft", "energy_above_hull_meV_per_atom": 7, "band_gap_eV": 0.09, "band_gap_with_spin_orbit_eV": 0.0, "magnetic_order": "antiferromagnetic"}, "notes_on_the_results": {"notes": ["With 1% less and more volume (steps of 0.01 in ln V), and the shape and atoms relaxed, in the same magnetic order, the pressure changes by +1.25 and −1.19 GPa, which is a bulk modulus of 122 GPa. Each 1% of volume changes a by 0.38%, b by 0.41% and c by 0.21%, and the angles too.", "The r²SCAN gap changes by 0 meV when squeezed and by −3 meV when stretched, so dE/d ln V is −0.13 eV and dE/dP is 1.1 meV per GPa. The two sides differ, so that slope is rough.", "The least direct gap changes by +2 meV when squeezed and by −2 meV when stretched, so its dE/d ln V is −0.21 eV and its dE/dP is 1.7 meV per GPa.", "The integral of the spin density's size, which is 0.07 μB per atom, changes by −0.34% when squeezed and by +0.30% when stretched, so d ln m/d ln V is 0.32.", "A slope of under 1 eV in the volume is within the method's error, so even its sign is unsure.", "Spin–orbit coupling closes the gap in r²SCAN, so these values, which leave it out, may be far off.", "The remaining notes are on the crystal's structure and ground state.", "In r²SCAN, a gap as narrow as this crystal's is often half the real one, or less."]}, "run_times": {"this_property": ["r²SCAN relaxation in a fixed cell, 7 runs (30 atoms, 96 k-points, spin-polarised): from 81 s (1 step) to 5.3 min (7 steps) on 16 vCPUs (AMD EPYC), summing to 22 min.", "r²SCAN single point with band energies, 3 runs (30 atoms, 96 k-points, spin-polarised): from 2.4 min (bands at 101 k-points) to 2.6 min (bands at 112 k-points) on 16 vCPUs (AMD EPYC), summing to 7.4 min.", "Together these used 7.8 vCPU-hours."]}}